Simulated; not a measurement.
{"formula": "Ba3Zn5In2O11", "space_group": "F-43m", "property": "phonon spectrum", "method": {"name": "harmonic phonons by finite displacements in r²SCAN", "program": "The DFT code for the forces and phonopy 4.13 for the interpolation, with our own scripts for the force constants and sums", "known_error": "In our tests of r²SCAN on insulators without moments, the highest optical frequency at Γ, without any longitudinal shift, was typically 1.3% from the measured one (91 crystals) and the entropy at 298 K 1.2% (62), with nine in ten within about 6 and 4%, but one soft polar mode was 30% too low."}, "notes": ["The force constants are from frozen waves at 3 distinct wavevectors, on a superlattice that is at least 18 Å across.", "The LO–TO splitting is from Born charges and ε∞ found by perturbation theory with r²SCAN.", "The sums over the modes are given whether or not the crystal survives to each temperature, and leave out anharmonicity and thermal expansion.", "An instability between the calculated wavevectors could be missed, as could a weak one to a uniform strain.", "The Debye temperature is that of a Debye spectrum with the same mean frequency, and can lie far from the usual one, which rests on the sound waves.", "The dispersion's lines are in the reciprocal axes of the conventional cell, and run from Γ up to the wave that doubles the primitive cell. A point with * is interpolated, which is least sure for the lowest branches, and can make a real mode imaginary. At ζ = 0 the longitudinal modes have their shift for that direction. Only the lowest and the highest modes are listed, and … stands for the rest.", "The remaining notes are on the crystal's structure and ground state.", "The gap of an oxide of Zn, Cd, In or tetravalent Sn in r²SCAN is often half the real one."], "values": {"has_imaginary_modes": false, "highest_frequency_cm-1": 614, "optical_frequencies_at_gamma_cm-1": [37, 37, 37, 61, 61, 61, 82, 82, 86, 86, 86, 96, 96, 96, 99, 99, 99, 103, 103, 108, 108, 108, 111, 111, 111, 123, 123, 123, 126, 126, 126, 135, 135, 135, 152, 152, 152, 155, 155, 155, 170, 170, 170, 178, 194, 194, 194, 197, 197, 197, 199, 206, 206, 219, 219, 219, 231, 231, 231, 232, 232, 232, 237, 238, 238, 238, 261, 270, 270, 270, 278, 278, 314, 314, 314, 333, 333, 333, 346, 346, 346, 346, 355, 355, 403, 403, 403, 416, 416, 416, 422, 422, 422, 425, 425, 426, 481, 481, 481, 486, 486, 486, 506, 506, 506, 514, 514, 540, 540, 540, 560, 560, 566, 566, 566, 570, 570, 570, 592, 596, 596, 596, 614], "frequencies_at_zone_boundary_cm-1": {"L": [39, 46, 46, 48, 48, 63, 69, 69, 79, 79, 84, 88, 88, 91, 94, 94, 95, 95, 99, 99, 106, 110, 110, 113, 115, 122, 122, 122, 125, 125, 125, 125, 132, 132, 133, 137, 140, 140, 145, 145, 154, 154, 160, 160, 163, 164, 173, 184, 195, 195, 199, 201, 202, 202, 210, 210, 212, 217, 218, 218, 225, 225, 229, 234, 234, 240, 240, 250, 258, 261, 261, 268, 274, 278, 278, 314, 314, 324, 333, 334, 334, 341, 354, 354, 371, 371, 396, 396, 402, 407, 411, 411, 414, 424, 424, 424, 433, 433, 465, 480, 480, 482, 493, 493, 506, 506, 506, 511, 511, 527, 538, 538, 553, 558, 558, 565, 565, 571, 572, 572, 581, 591, 596, 596, 599, 609], "X": [55, 56, 56, 59, 59, 66, 66, 72, 72, 73, 76, 89, 89, 89, 96, 96, 96, 99, 102, 103, 106, 106, 106, 108, 112, 118, 118, 122, 128, 129, 129, 130, 135, 135, 136, 142, 144, 144, 145, 151, 151, 157, 159, 161, 161, 166, 175, 178, 181, 181, 186, 197, 209, 209, 214, 215, 216, 221, 221, 221, 221, 224, 229, 229, 231, 231, 237, 237, 253, 268, 269, 270, 270, 272, 299, 314, 314, 314, 332, 332, 342, 342, 353, 365, 365, 385, 395, 395, 396, 410, 410, 411, 419, 421, 428, 431, 431, 443, 453, 480, 480, 482, 499, 502, 502, 506, 506, 508, 514, 532, 533, 533, 557, 558, 559, 561, 561, 573, 573, 573, 577, 593, 596, 596, 600, 605]}, "dispersion_cm-1": {"(ζ, 0, 0)": {"ζ = 0": [0, 0, 0, 37, 37, 37, 61, 61, 61, 82, 82, 86, 86, 91, 96, 96, 96, 99, 99, 100, 103, 103, 108, 108, 111, 111, 111, 112, 123, 123, 124, "…", 583, 592, 595, 595, 596, 614], "ζ = 1/2*": [35, 35, 46, 48, 48, 60, 66, 66, 66, 79, 79, 80, 89, 93, 93, 93, 97, 99, 99, 102, 103, "…", 582, 591, 596, 596, 597, 611], "ζ = 1": [55, 56, 56, 59, 59, 66, 66, 72, 72, 73, 76, 89, 89, 89, 96, 96, 96, 99, 102, 103, 106, 106, "…", 577, 593, 596, 596, 600, 605]}, "(ζ, ζ, 0)": {"ζ = 0": [0, 0, 0, 37, 37, 37, 61, 61, 61, 82, 82, 86, 86, 91, 96, 96, 96, 99, 99, 100, 103, 103, 108, 108, 111, 111, 111, 112, 123, 123, 124, "…", 583, 592, 595, 595, 596, 614], "ζ = 1/2*": [39, 44, 50, 50, 58, 65, 67, 71, 74, 79, 83, 84, 86, 86, 91, "…", 591, 595, 597, 597, 609], "ζ = 1": [55, 56, 56, 59, 59, 66, 66, 72, 72, 73, 76, 89, 89, 89, 96, 96, 96, 99, 102, 103, 106, 106, "…", 577, 593, 596, 596, 600, 605]}, "(ζ, ζ, ζ)": {"ζ = 0": [0, 0, 0, 37, 37, 37, 61, 61, 61, 82, 82, 86, 86, 91, 96, 96, 96, 99, 99, 100, 103, 103, 108, 108, 111, 111, 111, 112, 123, 123, 124, "…", 583, 592, 595, 595, 596, 614], "ζ = 1/4*": [26, 26, 38, 47, 47, 57, 62, 66, 66, 81, 81, 86, 86, 90, 93, 93, 95, 95, 100, 106, 106, 106, 110, 110, "…", 583, 591, 595, 595, 597, 612], "ζ = 1/2": [39, 46, 46, 48, 48, 63, 69, 69, 79, 79, 84, 88, 88, 91, 94, 94, 95, 95, 99, 99, 106, 110, 110, 113, "…", 581, 591, 595, 595, 599, 609]}}, "density_of_states": {"bin_width_cm-1": 40, "percent_of_modes": [1, 7, 13, 13, 7, 12, 5, 3, 5, 3, 8, 1, 8, 5, 8, 1]}, "mean_frequency_cm-1": 281, "mean_frequency_by_element_cm-1": {"Ba": 96, "Zn": 193, "In": 173, "O": 391}, "debye_temperature_of_the_mean_frequency_K": 539, "widest_gap_cm-1": 15, "branch_groups": [{"branches": 75, "range_cm-1": [0, 299], "kinetic_energy_percent": {"Zn": 35, "O": 26, "Ba": 24, "In": 15}}, {"branches": 3, "range_cm-1": [313, 324], "kinetic_energy_percent": {"O": 73, "Zn": 20}}, {"branches": 20, "range_cm-1": [332, 443], "kinetic_energy_percent": {"O": 92}}, {"branches": 1, "range_cm-1": [452, 465], "kinetic_energy_percent": {"O": 92}}, {"branches": 10, "range_cm-1": [480, 514], "kinetic_energy_percent": {"O": 90}}, {"branches": 3, "range_cm-1": [527, 540], "kinetic_energy_percent": {"O": 92}}, {"branches": 9, "range_cm-1": [553, 583], "kinetic_energy_percent": {"O": 93}}, {"branches": 5, "range_cm-1": [591, 614], "kinetic_energy_percent": {"O": 96}}], "zero_point_energy_meV_per_atom": 52.3, "vibrational_free_energy_meV_per_atom": {"50 K": 52, "100 K": 49, "200 K": 36, "298 K": 14, "600 K": -92, "1000 K": -289}, "vibrational_entropy_J_per_K_mol_atoms": {"50 K": 2.4, "100 K": 7.7, "200 K": 17.5, "298 K": 25.2, "600 K": 41.0, "1000 K": 53.3}, "isochoric_heat_capacity_J_per_K_mol_atoms": {"50 K": 4.8, "100 K": 10.7, "200 K": 17.6, "298 K": 20.8, "600 K": 23.7, "1000 K": 24.5}, "isochoric_specific_heat_at_298_K_J_per_g_K": 0.381, "mean_on_site_force_constant_N_per_m": {"Ba": 91, "Zn": 192, "In": 256, "O": 165}, "rms_displacement_along_one_axis_at_298_K_Å": {"Ba": 0.097, "Zn": 0.083, "In": 0.073, "O": 0.091}, "rms_displacement_along_one_axis_at_0_K_Å": {"Ba": 0.039, "Zn": 0.042, "In": 0.033, "O": 0.058}}, "structure": {"cell": {"a": 13.357}, "sites": [["Ba", "24f", 0.2061, 0, 0], ["Zn", "16e", 0.4169, 0.4169, 0.4169], ["Zn", "24g", 0.0818, 0.25, 0.25], ["In", "16e", 0.6651, 0.6651, 0.6651], ["O", "4a", 0, 0, 0], ["O", "4b", 0.5, 0.5, 0.5], ["O", "16e", 0.1584, 0.1584, 0.1584], ["O", "16e", 0.8315, 0.8315, 0.8315], ["O", "48h", 0.1656, 0.1656, 0.5024]], "relaxed_in": "r²SCAN", "starting_structure": "a measured one from the Crystallography Open Database"}, "ground_state": {"method": "r²SCAN", "program": "dft", "energy_above_hull_meV_per_atom": 0, "magnetic_order": "none"}, "notes_on_the_results": {"notes": ["The optical frequencies at Γ are without the shift of the longitudinal modes, which takes none above the highest.", "The zone's boundary is listed only where a wave doubles the cell. The softest mode there has 73% of its kinetic energy on Ba and 17% on In, and moves the atoms mostly across the wavevector. Ba moves furthest."]}, "run_times": {"this_property": ["r²SCAN single point (42 atoms, 4×4×4 k-mesh): 55 s on 4 vCPUs (AMD EPYC).", "r²SCAN single point, 65 runs: from 41 s (42 atoms, 4×4×4 k-mesh) to 2.3 min (84 atoms, 32 k-points) on 16 vCPUs (AMD EPYC), summing to 1.7 h.", "r²SCAN DFPT permittivity and Born charges with their ground state (42 atoms, 3×3×3 k-mesh, further k-points of its own for the field's response): 5 s on one H100 GPU.", "phonopy, phonon spectrum and thermal properties from given force constants (42 atoms): 10 s on 4 vCPUs (Intel Xeon).", "phonopy, phonon density of states from given force constants (42 atoms): 3 s on 4 vCPUs (Intel Xeon).", "phonopy, phonon dispersion from given force constants (42 atoms): 3 s on 4 vCPUs (Intel Xeon).", "Together these used 27 vCPU-hours and 5 s of an H100."]}}